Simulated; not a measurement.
{"formula": "LuAl2", "space_group": "Fd-3m", "property": "relaxed structure and ground state", "method": {"name": "PBEsol", "program": "dft", "in_general": "The crystal is relaxed with density functional theory in a plane-wave PAW code, using PBEsol, a GGA functional, with spin. DFT starts from a learned potential's guess (PET-MAD or PET-OMat) where that lies near the starting structure, and from the starting structure too where the guess goes far. A few collinear magnetic orders are tried wherever a moment survives, and the relaxation keeps the starting symmetry unless such an order lowers it. All this is at 0 K, for perfectly ordered crystals, without zero-point energy, spin–orbit coupling, a Hubbard U or long-range dispersion forces."}, "values": {"volume_Å3_per_atom": 18.82, "density_g_per_cm3": 6.73, "formation_energy_eV_per_atom": -0.493, "band_gap_eV": 0.0, "magnetic_order": "none"}, "structure": {"origin_choice": 2, "cell": {"a": 7.672}, "sites": [["Lu", "8a", 0.125, 0.125, 0.125], ["Al", "16d", 0.5, 0.5, 0.5]], "relaxed_in": "PBEsol", "starting_structure": "a calculated one from the Materials Project", "before_relaxation": {"space_group": "Fd-3m", "origin_choice": 2, "cell": {"a": 7.712}, "sites": [["Lu", "8a", 0.125, 0.125, 0.125], ["Al", "16d", 0.5, 0.5, 0.5]]}}, "notes_on_the_results": {"notes": ["Relaxed LuAl₂: space group Fd-3m, 6 atoms in the primitive cell, 18.82 Å³ per atom, 6.73 g/cm³", "Neighbours: Lu has 12 Al at 3.18 Å and 4 Lu at 3.32 Å. Al has 6 Al at 2.71 Å and 6 Lu at 3.18 Å [icosahedron].", "Formation energy: −0.493 eV per atom, from hcp Lu (space group P6_3/mmc) and fcc Al (space group Fm-3m).", "Magnetism: no moments. No lower state came from starting with parallel or opposed spins.", "Band gap (PBEsol): none, so it is a metal. The density of states at the Fermi level, averaged over about 0.1 eV, is 0.64 per eV per atom."]}, "run_times": {"this_calculation": ["PBEsol single point, 12 runs: from 4 s (6 atoms, 7×7×7 k-mesh, light settings) to 12 s (12 atoms, 216 k-points, spin-polarised, light settings) on 4 vCPUs, summing to 74 s.", "PBEsol relaxation (6 atoms, 7×7×7 k-mesh, 5 steps): 7 s on 4 vCPUs (AMD EPYC).", "PBEsol single point with band energies (6 atoms, 432 k-points, bands at 72 k-points): 6 s on 4 vCPUs (AMD EPYC).", "Together these used 5.8 vCPU-minutes."]}}